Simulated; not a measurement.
{"formula": "BaMn2Al9", "space_group": "P6/mmm", "property": "magnetic moments under pressure", "method": {"name": "r²SCAN, from cells of slightly less and more volume with the shape and atoms relaxed, at 0 K", "program": "dft", "known_error": "In our tests of r²SCAN on three strongly magnetic metals, the net moment's fall with pressure was within 12% of the measured one in two of them, but three times too small in YFe₂, and in 29 crystals whose d ln m/d ln V was 1 or more, another meta-GGA found no magnetic order in half, and typically differed by a factor of two in the rest."}, "notes": ["The remaining notes are on the crystal's structure and ground state.", "r²SCAN can give a metal moments that are too large, or that the real one lacks, and can choose the wrong order."], "values": {"log_moment_slope_with_log_volume": 1.45, "hydrostatic_bulk_modulus_GPa": 72.7}, "structure": {"cell": {"a": 8.122, "c": 3.941}, "sites": [["Ba", "1a", 0, 0, 0], ["Mn", "2c", "1/3", "2/3", 0], ["Al", "3f", 0.5, 0, 0], ["Al", "6m", 0.216, 0.432, 0.5]], "relaxed_in": "r²SCAN", "starting_structure": "a calculated one from the Alexandria database"}, "ground_state": {"method": "r²SCAN", "program": "dft", "energy_above_hull_meV_per_atom": 38, "magnetic_order": "ferromagnetic"}, "notes_on_the_results": {"notes": ["With 2% less and more volume (steps of 0.02 in ln V), and the shape and atoms relaxed, in the same magnetic order, the pressure changes by +1.50 and −1.40 GPa, which is a bulk modulus of 72.7 GPa. Each 1% of volume changes a by 0.32% and c by 0.37%.", "The integral of the spin density's size, which is 0.47 μB per atom, changes by −2.92% when squeezed and by +2.86% when stretched, so d ln m/d ln V is 1.45. The net moment changes by −0.057 and +0.038 μB per formula unit."]}, "run_times": {"this_property": ["r²SCAN relaxation in a fixed cell, 7 runs (12 atoms, 468 k-points, spin-polarised): from 11 s (1 step) to 21 s (3 steps) on 16 vCPUs (AMD EPYC), summing to 2.0 min."]}}